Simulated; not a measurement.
{"formula": "CsRhF5", "space_group": "Imma", "property": "Bader charges", "method": {"name": "r²SCAN, with Bader's analysis of the density", "program": "our DFT code", "known_error": "In our tests on over 100 crystals, our DFT code's and VASP's mean charges of an element differed by 0.01 e in the median, and by about 0.3 e at most, in perchlorates, where our DFT code's match a calculation with all the electrons."}, "notes": ["A Bader charge is not an oxidation state: in a salt it's usually smaller, and in an alloy it also counts how the atoms share the space.", "Our own script averages the atoms' charges, and gives any maximum of the density on a bond between two like atoms of a non-metal or metalloid to those atoms.", "The remaining notes are on the crystal's structure and ground state.", "r²SCAN can choose the wrong magnetic order, or give one to a crystal that really has none."], "caution": "The crystal's structure or ground state is in some doubt; see the notes after the results.", "structure": {"cell": {"a": 7.622, "b": 8.466, "c": 8.31}, "sites": [["Cs", "4e", 0, 0.25, 0.7149], ["Rh", "4c", 0.25, 0.25, 0.25], ["F", "4e", 0, 0.25, 0.3235], ["F", "8g", 0.25, 0.0267, 0.25], ["F", "8i", 0.196, 0.25, 0.0283]], "relaxed_in": "r²SCAN", "starting_structure": "a calculated one from the Alexandria database"}, "values": {"mean_charges_e": {"Cs": 0.96, "Rh": 2.04, "F": -0.6}, "mean_basin_volumes_Å3": {"Cs": 33.8, "Rh": 10.8, "F": 15.7}}, "ground_state": {"method": "r²SCAN", "program": "our DFT code", "energy_above_hull_meV_per_atom": 32, "magnetic_order": "antiferromagnetic"}, "notes_on_the_results": {"notes": ["The basins leave out 8% of the cell, where the density is under 0.001 electrons per bohr³.", "The remaining notes are on the crystal's structure and ground state.", "The crystal lies 32 meV per atom above another structure of this formula, one built by analogy in space group P2_12_12_1.", "Without a U, the gap in r²SCAN of a compound with moments on an open d shell can be several times too narrow.", "The ground state leaves out spin–orbit coupling, which is strong on Rh, and can change or remove the moments, and with them the order and any gap."]}, "run_times": {"this_property": ["Our DFT code, r²SCAN single point with Bader charges (14 atoms, 192 k-points, spin-polarised): 31 s on 16 vCPUs (Intel Xeon)."]}}